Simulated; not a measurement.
{"formula": "ScGa7N8", "space_group": "Cm", "property": "point defect", "of": {"defect": "interstitial H"}, "method": {"name": "DD-RSH-CAM supercell at one k-point, with the atoms relaxed from where r²SCAN left them after a search in PBEsol, and corrected for its size, with r²SCAN's changes of energy in a larger supercell of 128 atoms", "program": "VASP 6.6.1, with our DFT code for the band gap and the permittivities, and pydefect 0.10.1 for the correction", "known_error": "Hydrogen's levels were 0.13 eV from measured ones on average in eight semiconductors, though in wide gaps it came out deep where a shallow state is also seen; those tests had no larger supercell and no relaxation in the hybrid."}, "notes": ["Charges from +1 to −1 were calculated, in a supercell of 64 atoms whose images lie 10.0 Å apart. There, at one mean-value k-point, away from Γ, VASP relaxed 42 defect structures with PBEsol, and then, with r²SCAN, the best at each charge that the defect held. A relaxation stops, often at its first step in the second functional, once it is predicted to gain under 4 meV more in the first or 8 meV in the second, and that gain is counted. One that runs out of steps may have up to 50 meV left. The size correction (after Kumagai and Oba) uses a static permittivity of 10.1 to 11.2 by axis.", "VASP then relaxed the perfect cell and three of the defect's structures in DD-RSH-CAM, on the same lattice. The perfect cell's atoms moved by up to 0.01 Å, which gained 0.01 eV, and the defect's structures were given the same moves beforehand. The valence-band top is the perfect cell's highest level, moved by r²SCAN's step from its k-point to the true top, and the gap of 3.8 eV is DD-RSH-CAM's by our DFT code. DD-RSH-CAM's share of exact exchange falls from 100% at short range to 18% at long range, which is the inverse of the crystal's electronic permittivity, and is half way between at 0.3 Å.", "Only its likeliest places were calculated, so a lower one may have been missed. Only the nearest neighbours are listed, so longer bonds may be left out.", "The remaining notes are on the crystal's structure and ground state.", "The gap in r²SCAN is typically 20 to 30% too narrow, by our tests."], "values": {"host_band_gap_eV": 3.76, "stable_charges": [1, -1], "transition_levels": [{"charges": "+1/-1", "above_valence_band_eV": 3.43, "below_conduction_band_eV": 0.33}]}, "structure": {"cell": {"a": 10.434, "b": 6.445, "c": 7.64, "beta": 133}, "sites": [["Sc", "2a", 0, 0, 0], ["Ga", "2a", 0.0884, 0, 0.6671], ["Ga", "2a", 0.504, 0, 0.0043], ["Ga", "2a", 0.5812, 0, 0.6645], ["Ga", "4b", 0.2518, 0.2526, 0.5012], ["Ga", "4b", 0.338, 0.248, 0.1709], ["N", "2a", 0.1984, 0, 0.9997], ["N", "2a", 0.2771, 0, 0.6679], ["N", "2a", 0.6937, 0, 0.0023], ["N", "2a", 0.7623, 0, 0.6538], ["N", "4b", 0.027, 0.2599, 0.1763], ["N", "4b", 0.4406, 0.2518, 0.5021]], "relaxed_in": "r²SCAN", "starting_structure": "an ordered model of a disordered alloy, made by putting other elements into a structure from the Materials Project or the Crystallography Open Database and relaxing it with the learned potential PET-OMat"}, "ground_state": {"method": "r²SCAN", "program": "our DFT code", "energy_above_hull_meV_per_atom": 71, "magnetic_order": "none"}, "notes_on_the_results": {"notes": ["With r²SCAN, VASP also relaxed the states that are stable or nearly so in a larger supercell, of 128 atoms whose images lie 12.3 Å apart, and corrected them likewise. That changed their energies by +0.02 eV at +1, 0.00 eV at 0 and +0.02 eV at −1. DD-RSH-CAM wasn't run in that cell, and its energies at those charges are given the same changes.", "As the Fermi level rises through the gap, the defect's charge goes from +1 to −1. (+1/−1) lies 3.43 eV above the valence-band top and 0.33 eV below the conduction-band bottom. It takes more than one electron at once (negative U), and there the charge 0 lies 0.31 eV higher by a hydrogen-like estimate.", "Counting from the valence-band top, the study from r²SCAN's energies, in HSE06's gap of 3.4 eV, has (+1/−1) at 2.96 eV. That puts (+1/−1) 0.42 eV below HSE06's conduction-band bottom.", "At a charge of +1, it has 1 N at 1.03 Å. At a charge of −1, it has 2 Ga at 1.86 Å and 1 Sc at 1.88 Å.", "The defect's own relaxation in DD-RSH-CAM gained 0.02 eV at +1, 0.01 eV at 0 and 0.01 eV at −1.", "From H₂ gas at 1000 K and 1 bar, whatever else that would form, H⁺ costs −1.24 eV with the Fermi level at the valence-band top."]}, "run_times": {"this_property": ["Our DFT code, r²SCAN DFPT permittivity and Born charges with their ground state (16 atoms, 96 k-points, further k-points of its own for the field's response): 75 s on 4 vCPUs (AMD EPYC 9R45).", "Our DFT code, RPA@r²SCAN dielectric matrix at one q-point with its ground state (16 atoms, 3 k-points, 784 empty bands, 150 eV screening cutoff): 13 s on 16 vCPUs (AMD EPYC).", "Our DFT code, DD-RSH-CAM single point (16 atoms, 45 k-points): 45 s on 16 vCPUs (AMD EPYC).", "Our DFT code, DD-RSH-CAM's screened stand-in single point with band energies (16 atoms, 45 k-points, bands at 5 k-points): 69 s on 16 vCPUs (AMD EPYC).", "Our DFT code, r²SCAN single point (16 atoms, 45 k-points): 11 s on 4 vCPUs (Intel Xeon 6975P-C).", "Our DFT code, HSE06 single point with band energies (16 atoms, 45 k-points, bands at 5 k-points): 92 s on 16 vCPUs (AMD EPYC).", "Our DFT code, r²SCAN single point with band energies (16 atoms, 100 k-points, bands at 4 k-points): 21 s on 4 vCPUs (AMD EPYC).", "Our DFT code, r²SCAN DFPT Γ-point phonons, permittivity and Born charges with their ground state (16 atoms, 96 k-points, further k-points of its own for the field's response): 2.6 min on 4 vCPUs (AMD EPYC 9R45).", "pydefect, finite-size charge corrections, 44 runs: 1 to 3 s each on 4 vCPUs (AMD EPYC), summing to 88 s.", "Its runs, timed or not, include those on the perfect crystal, and the semilocal search for the defect's structures."]}}